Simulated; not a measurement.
{"formula": "La8IrCu2", "space_group": "C2/m", "property": "relaxed structure and formation energy", "method": {"name": "r²SCAN", "program": "dft", "known_error": "On alloys and other crystals with few anions or none in our tests, it missed measured formation enthalpies by 0.05 eV per atom and volumes by 1.5% on average. Its competing phases and elements may have used any of our builds. Put on one zero, their energies agreed within 0.13 meV per atom in nine of ten, but about one magnetic run in fifty ended in another state."}, "notes": ["DFT took every step of the relaxation. No distortion of lower symmetry was looked for, except any that an order of spins or orbitals brings, so the crystal may be unstable against one.", "The values with spin–orbit coupling rest on a further run, with no atom moved. All the others leave it out.", "The hull is built from a list of measured and predicted phases of these elements, in the same method. Most of those were relaxed by a learned potential and then loosely by DFT, which in a few left the potential's cell as it was.", "In our tests the cohesive energies of 22 transition metals missed by 0.4 eV per atom on average, and a compound carries its elements' errors in proportion.", "The states at the Fermi level are averaged over about 0.1 eV.", "A label such as La1 counts that element's sites, in the structure's order.", "The formation energy is relative to double hcp La, fcc Ir and fcc Cu.", "Our list of phases has no other structure of this formula, so none was compared."], "caution": "Some of these results are doubtful; see the notes after them.", "structure": {"cell": {"a": 18.385, "b": 5.174, "c": 6.946, "beta": 98.88}, "sites": [["La", "4i", 0.0864, 0, 0.4334], ["La", "4i", 0.1625, 0, 0.9621], ["La", "4i", 0.2982, 0, 0.6585], ["La", "4i", 0.4669, 0, 0.2043], ["Ir", "2a", 0, 0, 0], ["Cu", "4i", 0.3066, 0, 0.2539]], "relaxed_in": "r²SCAN", "before_relaxation": {"source": "a calculated one from the Alexandria database", "space_group": "C2/m", "cell": {"a": 18.253, "b": 5.199, "c": 6.996, "beta": 99.12}, "sites": [["La", "4i", 0.0883, 0, 0.4352], ["La", "4i", 0.1612, 0, 0.9644], ["La", "4i", 0.2978, 0, 0.6628], ["La", "4i", 0.469, 0, 0.21], ["Ir", "2a", 0, 0, 0], ["Cu", "4i", 0.3062, 0, 0.2548]]}}, "values": {"formation_energy_eV_per_atom": -0.216, "energy_above_hull_meV_per_atom": 41, "cohesive_energy_eV_per_atom": 4.43, "band_gap_eV": 0.0, "states_at_fermi_level_per_eV_per_atom": 0.81, "unenhanced_sommerfeld_coefficient_mJ_per_K2_per_mol_of_atoms": 1.9, "density_g_per_cm3": 7.28, "volume_Å3_per_atom": 29.67, "magnetic_order": "none", "formation_energy_with_spin_orbit_eV_per_atom": -0.212, "band_gap_with_spin_orbit_eV": 0.0, "states_at_fermi_level_with_spin_orbit_per_eV_per_atom": 0.8, "dimensions_of_bonding": 3, "is_polar": false, "nearest_neighbours_Å": {"La–Cu": 2.84, "La–Ir": 3.04}, "neighbours": {"La1": "1 Ir at 3.18 Å, 10 La at 3.44 to 3.97 Å and 2 Cu at 3.74 Å", "La2": "1 Ir at 3.04 Å, 3 Cu (1 at 3.08 and 2 at 3.09 Å) and 7 La at 3.51 to 3.75 Å", "La3": "3 Cu (1 at 2.84 and 2 at 3.34 Å) and 8 La at 3.47 to 3.97 Å", "La4": "1 Cu at 3.02 Å, 2 Ir at 3.06 Å and 7 La at 3.26 to 3.84 Å", "Ir": "8 La (2 at 3.04, 4 at 3.06 and 2 at 3.18 Å) [cube]", "Cu": "9 La at 2.84 to 3.74 Å"}, "lowest_mixture_of_other_formulas": [{"formula": "La2Cu", "space_group": "Pnma", "share_of_atoms": 0.545, "formation_energy_eV_per_atom": -0.115, "structure_is_by_analogy": true}, {"formula": "La3Ir", "space_group": "Pnma", "share_of_atoms": 0.364, "formation_energy_eV_per_atom": -0.535, "structure_is_from": "the Materials Project"}, {"formula": "La", "share_of_atoms": 0.091}], "energy_above_that_mixture_meV_per_atom": 41}, "notes_on_the_results": {"notes": ["Started from a learned potential's guess instead, DFT relaxes the crystal into another form, which isn't clearly lower.", "No lower state came from starting with parallel spins."]}, "run_times": {"relaxation_and_ground_state": ["The learned potential PET-MAD, first guess at the structure, which DFT may not use (11 atoms): 17 s on 4 vCPUs (Intel Xeon).", "r²SCAN single point, 4 runs (11 atoms): from 23 s (108 k-points, light settings) to 55 s (36 k-points, spin-polarised) on 4 vCPUs, summing to 2.5 min.", "r²SCAN single point, 19 runs: from 15 s (11 atoms, 270 k-points) to 1.8 min (22 atoms, 60 k-points, spin-polarised, light settings) on 16 vCPUs, summing to 12 min.", "r²SCAN relaxation, 5 runs (11 atoms): from 13 s (48 k-points, 4 steps) to 3.7 min (120 k-points, spin-polarised, 13 steps) on 16 vCPUs, summing to 5.9 min.", "r²SCAN single point with band energies (11 atoms, 162 k-points, bands at 225 k-points): 21 s on 16 vCPUs (AMD EPYC).", "r²SCAN single point with density of states (11 atoms, 72 k-points, 576-point k-mesh for the density of states): 15 s on 16 vCPUs (AMD EPYC).", "r²SCAN+SOC single point with density of states (11 atoms, 72 k-points, 576-point k-mesh for the density of states): 91 s on 16 vCPUs (AMD EPYC).", "Together these used 5.6 vCPU-hours."]}}